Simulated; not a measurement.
{"subject": "rutile GeO₂ with H on 1.04% of the O sites (7.5×10²⁰ cm⁻³)", "series": ["Dopants on 1.04% of the O sites of rutile GeO₂ (7.5×10²⁰ cm⁻³)", "H on O in rutile GeO₂"], "host": {"name": "rutile GeO₂", "space_group": "P4_2/mnm", "conventional_vectors_ang": {"a": [4.412, 0.0, 0.0], "b": [0.0, 4.412, 0.0], "c": [0.0, 0.0, 2.87]}, "about": "Its lattice was relaxed beforehand in our DFT code, with r²SCAN.", "conduction_edge_at": "Γ", "valence_edge_at": "Γ"}, "cell": {"about": "One neutral dopant in a periodic cell with the undoped lattice, so the dopants form an ordered array, all of them substitutional, with no pairs, clusters or compensating defects. It doesn't show whether so much can be dissolved, or how much of it would be active in a real sample. In particular, one neutral dopant can't form a negative DX centre by taking another's electron.", "formula": "Ge48O95H", "nearest_dopants_apart_ang": 12.3, "vectors_ang": [[8.823, 0.0, 8.61], [0.0, 8.823, 8.61], [0.0, -8.823, 8.61]]}, "structure": {"method": "r²SCAN in VASP 6.6.1 (our patched build), on a k-mesh of 3×3×3, through Γ, with our own optimiser. PBEsol first relaxed 6 starts with no symmetry in a cell of 72 atoms: the dopant on its site, with its neighbours moved out or in, with a bond broken in either of two ways, and shaken. r²SCAN then relaxed the lowest few there, each with the symmetry that it nearly had, and the best once more with no symmetry and a bond stretched. The lowest, and up to three others that might be lower at this concentration, were then relaxed in this cell. A form with less symmetry is taken only if it's lower by about 0.03 eV. In r²SCAN, a dopant whose valence differs from the replaced atom's began with a moment, and unless one is given lost it, or was lower without it. A hybrid's own relaxation, which wasn't run, might trap a carrier that this leaves free.", "site": "O site, beside 3 Ge", "point_group": "mm2", "keeps_the_site's_symmetry": true, "dopant's_move_ang": 0.12, "bonds_ang": ["Ge 1.854", "Ge 1.854", "Ge 2.209"], "the_replaced_atom's_bonds_ang": ["Ge 1.878", "Ge 1.878", "Ge 1.908"], "atoms_near_the_dopant_ang": ["H 0.000 0.000 0.000", "Ge 0.807 0.807 1.460", "Ge 0.807 0.807 -1.461", "Ge -1.562 -1.562 0.000", "O 1.628 1.628 0.000", "O -0.577 2.088 1.418", "O 2.088 -0.577 1.418", "O -0.577 2.088 -1.418", "O 2.088 -0.577 -1.418", "O -0.555 -2.251 -1.400", "O -0.555 -2.251 1.400", "O -2.251 -0.555 -1.400", "O -2.251 -0.555 1.400", "O -0.081 -0.081 2.860", "O -0.081 -0.081 -2.860", "O 1.640 -2.789 0.000", "O -2.789 1.640 0.000", "Ge -1.439 2.984 0.000", "Ge 2.984 -1.439 0.000", "Ge -1.428 -1.428 2.868", "Ge -1.428 -1.427 -2.868", "O 1.635 1.635 2.883", "O 1.635 1.635 -2.883", "Ge 0.783 -3.648 -1.430", "Ge 0.783 -3.648 1.430", "Ge -3.648 0.783 -1.430", "Ge -3.648 0.783 1.430", "O -2.830 -2.830 0.000"]}, "lattice_strain": {"method": "r²SCAN in VASP 6.6.1 (our patched build): the doped cell's stress, less the undoped cell's and corrected for the plane waves' cutoff and the forces left on its atoms, over the host's stiffness. This is the strain that would free the cell, to first order, averaged over the dopant's orientations. It includes the free carriers' own effect. The bands below are at the undoped lattice, and the gap's further change is the undoped host's under this strain, in r²SCAN.", "known_error": "Against measured lattices, for 17 dopants in Si, Ge, diamond, GaAs, GaSb and two oxides, the median error in the strain over the dopants' density was 0.25 Å³, or 9%, with every sign right, which passed our check. In those oxides, Nb's in SrTiO₃ was 1% too large, and Sn's in In₂O₃ 37% too small. It has no layered host.", "mean_linear_strain_percent": 0.198, "by_axis_percent": {"across c": 0.213, "along c": 0.169}, "linear_strain_over_the_dopants'_density_ang3": 2.66, "gap's_further_change_eV": -0.079}, "bands": {"method": "Each method is a self-consistent run in VASP 6.6.1 (our patched build) on the structure above, with a Gaussian smearing of 0.08 eV and no spin–orbit coupling. Our own script unfolds its orbitals by projecting them on the host's Bloch states. A doped cell's band edge is where most of the weight of the host's edge state has gone, so the dopant's own states may lie in the gap beyond it. Where the dopant splits degenerate states, an edge or valley is the mean of those that fold onto one k-point of the cell. Changes are from the same cell with no dopant, and an edge's own shift is against the mean potential at the cores of the host's atoms beyond the dopant's neighbours. A share on an atom is that of the weight within all the atoms' spheres. Carriers count as free where over half of their orbital (or 35%, if that gives a whole number of them) lies on the host's few states nearest the edge, or nearly all on its nearest dozen, and the edge itself holds some. Two filled orbitals that share one such state evenly count as one. The plane waves reach 430 eV, with the PAW files Ge_d_GW, H_GW and O_GW. The undoped host's Fermi surface for that many carriers comes from fine k-meshes of its primitive cell, in the same method, at 0 K, and gives the rigid bands' values. The unfolded band's shift and slope at one pair of k-points then give the values with the dopant, and those with the same carriers in a uniform background in its place. Those points lie away from the array's Bragg planes, on HSE06's surface for the nearest of 0.5, 1, 2 or 3 carriers in the cell. An ordered array also slows an orbital just by mixing in the host's states that it folds nearby, as a random alloy wouldn't. So the slope is divided by that which the same mixture of up to 14 of the nearest would have in the rigid bands. The Fermi level and the edges keep the array's repulsion between those states, except among nearly level ones, whose mean is taken. The optical mass is ne²/ε₀ωp², with ωp unscreened, so a measured plasma edge lies lower by about √ε∞. It has no enhancement by phonons. None of these functionals has the carriers' dynamical screening, which narrows a real doped crystal's gap, and only the hybrid has part of their exchange. The absorption edge is the lowest vertical transition that the carriers don't block, whether or not it's allowed, with no excitons or band tails. The band that holds no carriers is taken to shift as its edge does. The array folds host states near the conduction edge onto each other, and the dopant's self-consistent potential mixes them. The scattering potential is the root-mean-square matrix element between those that first become nearly level, about 1.07 eV from the edge and 0.62 Å⁻¹ apart, times the cell's volume. Where a second band is nearly level at the same wavevector, the mean includes the element with it too, which may be zero by symmetry. In the Born approximation the rate of scattering between them goes as its square. It isn't a mobility, and says nothing of scattering between other states. It's left out where the dopant mixes them strongly with further levels.", "known_error": "The masses missed our check against measured plasma energies: for 10 pairs of host and dopant, HSE06's median error was 32%, and the meta-GGAs' 19 to 34%. In HSE06, Mo in In₂O₃ got no mass, and counts as a miss. P in Ge was within 1%, Sn in In₂O₃ about 10% too light, C in GaAs 45% too heavy, and Nb in SrTiO₃ 65% too light. Two labs' masses for Al in ZnO themselves differ by a factor of 1.8. The rise of the absorption edge, or of the Fermi level over the valence edge, missed our check: for 10 donors in oxides and GaN, HSE06's was always above the measured one, by a median of 0.24 eV, or 82%, and the meta-GGAs' by 0.23 to 0.29 eV. It had the right order in 39 of the 41 pairs of one lab's samples that differ by over 0.05 eV. The gap's narrowing by carriers missed our check: for Si in β-Ga₂O₃ and Zn in GaAs, HSE06 gave only about 12% of that inferred from measurements, and the meta-GGAs about 5%. In our tests on F in ZnO and Al in Si, a cutoff of 620 eV with finer grids moved the meta-GGAs' change of gap, Fermi level and mass by at most 1%. For Al in 54 atoms of Si, a finer k-mesh moved HSE06's by 3%, 1% and under 1%. The array's shape matters. For 147 dopants in two shapes of cell, scaled to one concentration, r²SCAN's change of gap differed by a median of 0.012 eV (28% of it), and for one in ten by over 0.04 eV, or more than its own size. Between two shapes of cell, for 120 donors and acceptors in r²SCAN, the dopant's effect on the Fermi level differed by a median of 0.006 eV (2% of its depth), and for one in ten by over 0.04 eV (9%). Its effect on the mass differed by under 4% of the mass for nine in ten.", "r²SCAN, a meta-GGA": {"k_mesh": "3×3×3, through Γ", "spin": "It was run without spin.", "outcome": "Each dopant gives 1 free electron to the host's conduction band, or 7.5×10²⁰ cm⁻³.", "undoped_gap_eV": 2.453, "gap_change_eV": 0.13, "conduction_edge": {"shift_eV": 0.1, "weight_kept_percent": 97, "on_the_dopant_percent": 0.8}, "valence_edge": {"shift_eV": -0.03, "weight_kept_percent": 96, "on_the_dopant_percent": 0.0}, "free_electrons": {"with_the_dopant": {"fermi_level_above_the_conduction_edge_eV": 0.699, "fermi_level_above_the_valence_edge_eV": 3.281, "absorption_edge's_rise_eV": 0.975, "optical_mass_in_electron_masses": 0.582, "unscreened_plasma_energy_eV": 1.33}, "undoped_in_a_uniform_background": {"gap_change_eV": 0.001, "fermi_level_above_the_conduction_edge_eV": 0.897, "absorption_edge's_rise_eV": 1.046, "optical_mass_in_electron_masses": 0.412, "unscreened_plasma_energy_eV": 1.58}, "undoped_with_rigid_bands": {"fermi_level_above_the_conduction_edge_eV": 0.896, "absorption_edge's_rise_eV": 1.043, "optical_mass_in_electron_masses": 0.412, "optical_mass_by_axis": {"across c": 0.447, "along c": 0.356}, "unscreened_plasma_energy_eV": 1.58, "states_at_the_fermi_level_per_eV_cm3": 1.5e+21}, "rigid_bands'_change_with_spin_orbit_coupling": {"fermi_level's_depth_eV": 0.0, "optical_mass_percent": 0}}, "band_at_the_fermi_surface": {"slope_over_the_undoped_band's": 0.71, "with_only_the_seven_nearest_put_down_to_the_array": 0.7, "with_the_array's_own_slowing": 0.63, "weight_kept_percent": 71, "on_the_dopant_percent": 0.5, "on_the_replaced_atom_when_undoped_percent": 0.5}, "scattering_potential_for_electrons_eV_ang3": 220.0, "notes": ["The dopant's effect on the Fermi level's depth is uncertain. Against the uniform background it's -0.20 eV by the sampled k-points, but -0.14 eV by the two cells' own k-meshes, of a depth of 0.70 eV."]}, "TASK, a meta-GGA made for band gaps": {"k_mesh": "3×3×3, through Γ", "spin": "It was run without spin.", "outcome": "Each dopant gives 1 free electron to the host's conduction band, or 7.5×10²⁰ cm⁻³.", "undoped_gap_eV": 3.378, "gap_change_eV": 0.112, "conduction_edge": {"shift_eV": 0.082, "weight_kept_percent": 98, "on_the_dopant_percent": 0.6}, "valence_edge": {"shift_eV": -0.03, "weight_kept_percent": 97, "on_the_dopant_percent": 0.0}, "free_electrons": {"with_the_dopant": {"fermi_level_above_the_conduction_edge_eV": 0.595, "fermi_level_above_the_valence_edge_eV": 4.085, "absorption_edge's_rise_eV": 0.858, "optical_mass_in_electron_masses": 0.711, "unscreened_plasma_energy_eV": 1.2}, "undoped_in_a_uniform_background": {"gap_change_eV": -0.006, "fermi_level_above_the_conduction_edge_eV": 0.836, "absorption_edge's_rise_eV": 0.982, "optical_mass_in_electron_masses": 0.426, "unscreened_plasma_energy_eV": 1.55}, "undoped_with_rigid_bands": {"fermi_level_above_the_conduction_edge_eV": 0.834, "absorption_edge's_rise_eV": 0.986, "optical_mass_in_electron_masses": 0.427, "optical_mass_by_axis": {"across c": 0.459, "along c": 0.375}, "unscreened_plasma_energy_eV": 1.55, "states_at_the_fermi_level_per_eV_cm3": 1.6e+21}}, "band_at_the_fermi_surface": {"slope_over_the_undoped_band's": 0.6, "with_only_the_seven_nearest_put_down_to_the_array": 0.58, "with_the_array's_own_slowing": 0.5, "weight_kept_percent": 60, "on_the_dopant_percent": 0.6, "mostly_in_its_shell": "p", "on_the_replaced_atom_when_undoped_percent": 0.4}, "scattering_potential_for_electrons_eV_ang3": 250.0, "notes": ["The dopant's effect on the Fermi level's depth is uncertain. Against the uniform background it's -0.24 eV by the sampled k-points, but -0.15 eV by the two cells' own k-meshes, of a depth of 0.59 eV.", "The mass with the dopant is rough, and may change much with the cell, since the band keeps only 60% of its weight at the sampled k-points."]}, "LAK, a meta-GGA made for gaps and bonding": {"k_mesh": "3×3×3, through Γ", "spin": "It was run without spin.", "outcome": "Each dopant gives 1 free electron to the host's conduction band, or 7.5×10²⁰ cm⁻³.", "undoped_gap_eV": 2.869, "gap_change_eV": 0.122, "conduction_edge": {"shift_eV": 0.093, "weight_kept_percent": 98, "on_the_dopant_percent": 0.7}, "valence_edge": {"shift_eV": -0.029, "weight_kept_percent": 96, "on_the_dopant_percent": 0.0}, "free_electrons": {"with_the_dopant": {"fermi_level_above_the_conduction_edge_eV": 0.664, "fermi_level_above_the_valence_edge_eV": 3.655, "absorption_edge's_rise_eV": 0.934, "optical_mass_in_electron_masses": 0.62, "unscreened_plasma_energy_eV": 1.29}, "undoped_in_a_uniform_background": {"gap_change_eV": 0.003, "fermi_level_above_the_conduction_edge_eV": 0.874, "absorption_edge's_rise_eV": 1.025, "optical_mass_in_electron_masses": 0.414, "unscreened_plasma_energy_eV": 1.58}, "undoped_with_rigid_bands": {"fermi_level_above_the_conduction_edge_eV": 0.874, "absorption_edge's_rise_eV": 1.022, "optical_mass_in_electron_masses": 0.415, "optical_mass_by_axis": {"across c": 0.449, "along c": 0.36}, "unscreened_plasma_energy_eV": 1.57, "states_at_the_fermi_level_per_eV_cm3": 1.6e+21}}, "band_at_the_fermi_surface": {"slope_over_the_undoped_band's": 0.67, "with_only_the_seven_nearest_put_down_to_the_array": 0.66, "with_the_array's_own_slowing": 0.59, "weight_kept_percent": 67, "on_the_dopant_percent": 0.5, "mostly_in_its_shell": "p", "on_the_replaced_atom_when_undoped_percent": 0.4}, "scattering_potential_for_electrons_eV_ang3": 230.0, "notes": ["The dopant's effect on the Fermi level's depth is uncertain. Against the uniform background it's -0.21 eV by the sampled k-points, but -0.14 eV by the two cells' own k-meshes, of a depth of 0.66 eV.", "The mass with the dopant is rough, and may change much with the cell, since the band keeps only 67% of its weight at the sampled k-points."]}, "no_result": {"HSE06": "It wasn't run in this cell."}, "agreement": "The methods agree on the number of free carriers. At the undoped lattice the gap widens in r²SCAN, TASK and LAK. Against the rigid bands', the optical mass rises in r²SCAN, TASK and LAK."}, "run_times": ["PBEsol relaxation of a doped cell in VASP, 6 runs (72 atoms): 451 to 714 s each on 8 vCPUs (AMD EPYC).", "r²SCAN relaxation of a doped cell in VASP, 3 runs (72 to 144 atoms): 2,111 to 8,185 s each on 32 vCPUs (AMD EPYC, Intel Xeon).", "r²SCAN bands of the doped cell in VASP (144 atoms): 2,687 s on 32 vCPUs (AMD EPYC).", "r²SCAN bands of the undoped cell in VASP (144 atoms): 1,900 s on 32 vCPUs (Intel Xeon).", "r²SCAN bands of the undoped cell with carriers in a uniform background in VASP (144 atoms): 1,897 s on 32 vCPUs (Intel Xeon).", "TASK bands of the doped cell in VASP (144 atoms): 2,217 s on 32 vCPUs (AMD EPYC).", "TASK bands of the undoped cell in VASP (144 atoms): 1,331 s on 32 vCPUs (Intel Xeon).", "TASK bands of the undoped cell with carriers in a uniform background in VASP (144 atoms): 1,499 s on 32 vCPUs (AMD EPYC).", "LAK bands of the doped cell in VASP (144 atoms): 1,448 s on 32 vCPUs (AMD EPYC).", "LAK bands of the undoped cell in VASP (144 atoms): 2,506 s on 32 vCPUs (AMD EPYC).", "LAK bands of the undoped cell with carriers in a uniform background in VASP (144 atoms): 2,001 s on 32 vCPUs (Intel Xeon).", "r²SCAN stress of the doped cell in VASP (144 atoms): 3,873 s on 32 vCPUs (AMD EPYC).", "r²SCAN stress of the undoped cell in VASP (144 atoms): 1,690 s on 32 vCPUs (Intel Xeon)."]}